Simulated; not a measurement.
{"formula": "Y2MgPt3Ga4", "space_group": "P-4m2", "property": "electric field gradients and quadrupole couplings", "method": {"name": "r²SCAN", "program": "dft", "known_error": "In our tests on 74 crystals, 83 quadrupole couplings of various elements lay typically 10% from the measured ones, and within 25% four times in five, though small ones can be far off."}, "notes": ["Spin–orbit coupling is left out, which can move the gradients at and beside Pt. In our tests it moved some heavy elements' by next to nothing, and Bi's in Bi₂Se₃ by over half."], "caution": "Some of these results are doubtful; see the notes after them.", "values": {"sites": null}, "structure": {"cell": {"a": 4.128, "c": 11.007}, "sites": [["Y", "2g", 0, 0.5, 0.261], ["Mg", "1a", 0, 0, 0], ["Pt", "1b", 0.5, 0.5, 0], ["Pt", "2g", 0, 0.5, 0.633], ["Ga", "1c", 0.5, 0.5, 0.5], ["Ga", "1d", 0, 0, 0.5], ["Ga", "2g", 0, 0.5, 0.8545]], "relaxed_in": "r²SCAN", "starting_structure": "a calculated one from the Alexandria database"}, "ground_state": {"method": "r²SCAN", "program": "dft", "energy_above_hull_meV_per_atom": 70, "magnetic_order": "none"}, "notes_on_the_results": {"notes": ["The gradients are for atoms at rest. Vzz is the tensor's principal value of largest size, in 10²¹ V/m², and η its asymmetry. A site's number counts its element's sites in the structure's order. None is given as a value, since a gradient at Pt didn't settle.", "At Pt1, Vzz = −9.76 along c and η = 0.", "The gradient at Pt2 didn't settle, since its Vzz of about −1.57 changes by 0.43 on a coarser mesh of k-points.", "By Löwdin's projections, Pt1's d orbitals hold 9.09 electrons, and dxy + dx²−y² − (dxz + dyz)/2 − dz² is +0.08, with z along the axis of Vzz. These counts move charge from anions to cations, so they compare only between sites with like neighbours, and to about 0.03 electron. A positive imbalance makes Vzz more positive, but uneven p orbitals, which aren't counted, often outweigh it.", "Vzz at other sites: Y +6.17, Mg +0.25, Ga1 −2.02, Ga2 −1.98, Ga3 −3.74.", "At another element's site that isn't called unsure, a coarser mesh of k-points may change the gradient by up to a quarter, or by 0.04 × 10²¹ V/m² where it is small."]}, "run_times": {"this_property": ["r²SCAN single point with electric field gradients (10 atoms, 2,000 k-points, 800 eV cutoff): 67 s on 16 vCPUs (AMD EPYC).", "r²SCAN single point with electric field gradients (10 atoms, 968 k-points, 800 eV cutoff): 1.8 min on 4 vCPUs (AMD EPYC).", "r²SCAN single point (10 atoms, 432 k-points): 28 s on 4 vCPUs (AMD EPYC).", "Together these used 27 vCPU-minutes."]}}